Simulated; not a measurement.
{"formula": "GdZrAu2Ga2", "space_group": "P-6m2", "property": "optical response and colour of a metal", "method": {"name": "r²SCAN", "program": "dft", "known_error": "In our tests on 21 metals, its reflectance near 633 nm missed the measured one by 4 percentage points in the median, but by 19 to 28 in copper, TiN and AuAl₂, and in an earlier test by 38 in VN."}, "notes": ["The spectrum is that of independent particles, without local fields or spin–orbit coupling. The free electrons' damping isn't calculated, but taken as 0.1 eV. The transitions between bands are smeared by 0.1 eV, and their lifetimes, which would smooth peaks and dips, are left out.", "A reflectance is a flat surface's at normal incidence, and the colour is that of its mirror reflection in daylight. They and ε are means over polarisations. The film is free-standing and has that mean ε, and the sunlight is AM1.5G. The sphere is far smaller than the wavelength, and a value for a range is a mean over photon energy.", "r²SCAN puts the filled d bands of Au too high, so any transitions from them begin too low, in a true metal by some tenths of an eV. These are the figures of the magnetic order that is given, and can change much with that order. The plasma energy and colour can be far off if the moments are false. r²SCAN misplaces the f levels of Gd, so the transitions from or to them are unreliable.", "The lowest plasmon is taken as the first energy at which ε₁ rises through zero with an ε₂ under 2, or under 5 if that zero is sharp. The strongest peak of energy loss can lie far higher. Over 8 eV ε₁ often grazes zero, so the plasmon can be many eV wide, and another zero could have counted. Its energy hasn't been tested against measurement.", "The remaining notes are on the crystal's structure and ground state.", "r²SCAN can choose the wrong magnetic order in a metal."], "structure": {"cell": {"a": 4.46, "c": 6.903}, "sites": [["Gd", "1a", 0, 0, 0], ["Zr", "1b", 0, 0, 0.5], ["Au", "2h", "1/3", "2/3", 0.2684], ["Ga", "2i", "2/3", "1/3", 0.2935]], "relaxed_in": "r²SCAN", "starting_structure": "a calculated one, made by putting other elements into a structure from the Materials Project or the Crystallography Open Database and relaxing it with the learned potential PET-OMat"}, "values": {"unscreened_plasma_energy_of_free_electrons_eV": 3.84, "least_unscreened_plasma_energy_over_polarisations_eV": 3.65, "polarisation_of_plasmon_and_onset": "along c", "lowest_plasmon_eV": 13.31, "interband_onset_eV": null, "reflectance_percent": {"450 nm": 49, "550 nm": 50, "633 nm": 52, "650 nm": 52}, "permittivity_at_633_nm": {"ε1": 4.4, "ε2": 21}, "interband_ε2": {"0.5 eV": 16, "0.75 eV": 6.2, "1 eV": 13, "1.25 eV": 26, "1.5 eV": 28, "2 eV": 21, "3 eV": 15, "5 eV": 9.2}, "colour_CIELAB": {"L*": 77, "a*": 0, "b*": 2, "C*": 2}, "sunlight_absorbed_by_an_opaque_piece_percent": 48, "daylight_through_a_10_nm_film_percent": 24, "width_of_hyperbolic_range_eV": 0.0, "absorption_of_a_small_sphere_in_water_um2_per_um3": {"400 to 700 nm": 14, "700 to 1350 nm": 4.2}, "mean_interband_ε2_from_800_to_2500_nm": 17}, "ground_state": {"method": "r²SCAN", "program": "dft", "energy_above_hull_meV_per_atom": 8, "magnetic_order": "ferromagnetic"}, "notes_on_the_results": {"notes": ["The free electrons' plasma energy is 3.84 eV (3.7 across c and 4.2 along c). The plasmon is given for light polarised along c, where the crystal conducts best. That polarisation's ε₁ first rises through zero at 0.75 eV, but with an ε₂ of 8.3 that is too damped to count as a plasmon. The lowest zero that is sharp, or has little loss, is the plasmon at 13.31 eV.", "Up to 8 eV, the mean ε₂ of the transitions between bands has local peaks of 29 at 1.4 eV and 11 at 5.8 eV. For light polarised along c, the ε₂ of the transitions between bands is already over 1 at 0.3 eV, the lowest energy that is looked at, so no onset is given. A clear window, in which it stays under 1 just above the plasmon, is looked for only where the plasmon lies under 5 eV.", "At 633 nm, by axis, ε is 7.1 + 20i across c and −0.79 + 23i along c. Depending on the polarisation, it reflects 50% across c and 57% along c, a contrast of 7 points.", "Between 0.5 and 5 eV, a small sphere of it in water absorbs with its most prominent peak at 0.77 eV, where its cross-section for each volume is 8.1 μm² per μm³ and ε is −3.2 + 9.5i for the polarisation that absorbs most. By 5 eV that cross-section has risen further, to 46. The sphere's plasmon needs ε₁ near −3.5 and a small ε₂.", "From 1.89 eV to 3.12 eV, ε₁ is negative for one polarisation and positive for another, and that is the widest of several such stretches. But to count as hyperbolic it has to be larger in size than ε₂ in both, and no such range is 0.05 eV wide. Within that stretch it comes nearest at 2.72 eV, where ε is 5.2 + 16i across c and −4.3 + 12i along c."]}, "run_times": {"this_property": ["r²SCAN single point with independent-particle optics (6 atoms, 1,008 k-points, 104 bands, k·p interpolation between the k-points, spin-polarised): 3.6 min on 4 vCPUs (Intel Xeon)."]}}